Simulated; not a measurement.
{"title": "Si₂H₆(g) → SiH₃* + SiH₃*, at the two atoms of one dimer (bare Si and bare Sn) on otherwise H-covered Si(001)-2×1", "sort": "dissociative adsorption", "process": "epitaxy on Si from the vapour, or its doping, pretreatment or contamination", "equation": "Si₂H₆(g) → SiH₃* + SiH₃*", "surface": "H-covered Si(001)-2×1: rows of dimers, eight to a cell. Each dangling bond bears H, except at the reacting site. The site is the two atoms of one dimer (Si and Sn), which are bare. What it costs to uncover a site isn't counted. In the equation, * marks a group on the surface.", "molecules": ["disilane"], "series": [{"series": "dissociative adsorption, as the site's atoms change (reaction: Si₂H₆(g) → SiH₃* + SiH₃*; crystal: Si; face: (001)-2×1; cover of the other sites: H; site: the two atoms of one dimer)", "what_changes": "the site's atoms", "here": "at the two atoms of one dimer (bare Si and bare Sn)"}, {"series": "dissociative adsorption, as the reaction changes (crystal: Si; face: (001)-2×1; cover of the other sites: H; at the two atoms of one dimer (bare Si and bare Sn))", "what_changes": "the reaction", "here": "Si₂H₆(g) → SiH₃* + SiH₃*"}], "method": {"slab": "The slab has 7 atomic layers, and was built at the bulk's r²SCAN+rVV10 lattice constants. Its lowest two layers are held, as is the underside's ending of H. The top's reconstruction and cover were chosen, and weren't tested against others. For this record DFT relaxed all but the 64 held atoms of the slab's 158 (SnSi₁₁₁H₄₆), in a periodic cell of 15.37 by 15.37 Å at 90° (2.36 nm²) that is 27.5 Å high.", "dft": "Plane-wave PAW DFT in our DFT code, with a cutoff of 510 eV (around which the plane waves fade out), the single k-point (0.25, 0.25), Gaussian smearing of 0.02 eV and a dipole correction. Each gas is one molecule in a box, at the same cutoff. Structures were converged on r²SCAN+rVV10's own forces, to 0.03 eV/Å unless a doubt says otherwise, by our optimiser, in which a learned potential only chooses the next point. Each energy is then a single point with a search for lower electronic states, magnetic ones included. The values in HSE06-D3(BJ), rev-vdW-DF2 and RPBE are such single points on r²SCAN+rVV10's structures, and not those methods' own minima or saddles. RPBE has no dispersion term, so can put a state that dispersion binds, as it does a large adsorbed molecule, far too high.", "search": "Paths were searched with the potential PET-MAD (PET-MAD-S 1.6, learned from r²SCAN without spin), with D3(BJ) added. From 2 choices of reacting atoms it relaxed 99 poses with the bonds half made, tried to climb from 14 of them to saddles, and drove the bonds from 10 other starts, and found 5 paths, repeats included. The choices were of these sorts: SiH₃ goes to the Si atom and SiH₃ to the Sn atom; SiH₃ goes to the Sn atom and SiH₃ to the Si atom. 3 of the lowest paths were then tried in DFT. The record gives one that runs downhill from the gas if there is one, and otherwise the lowest, preferring those without side reactions. Each saddle has a negative curvature in DFT, and was followed down on both sides. A lower path, or another reaction altogether, may exist. Any barrier between the gas and the path's start wasn't searched for in DFT.", "clusters": "A value “on a cluster” is the slab's in HSE06-D3(BJ), plus the named method's less HSE06-D3(BJ)'s on H18Si10Sn, which is cut from each structure around the reacting atoms, with H on its 12 cut bonds. A gas is its own cluster. Those runs are our DFT code's, all-electron and scalar-relativistic, with the functionals in x2c-TZVPPall with added diffuse functions, and with no counterpoise correction. CCSD(T) is on restricted Hartree–Fock orbitals, with a frozen core and frozen natural orbitals, in x2c-TZVPPall, and MP2 adds the step to x2c-QZVPPall with diffuse functions, without extrapolating. Whatever the cluster leaves out, such as most of a molecule's binding by dispersion, stays the hybrid's. As a test of the cut, the change from r²SCAN+rVV10 to HSE06-D3(BJ) in the barrier differs by 0.05 eV between cluster and slab, or 10% of that value.", "zero_point_terms": "They are harmonic, from the vibrations of 14 atoms at and around the reacting bonds, with all the others held. Each is for r²SCAN+rVV10's own states, and needn't suit a method whose value is between others.", "warnings": "The optimiser's points go through the program's interface for dynamics, which can warn of a trajectory's energy whenever the search jumps to an unrelated structure. A real change of electronic state at a given structure shows against its single point, and is then listed as a doubt."}, "known_errors": ["This sort of step missed our check against measurements. Against 3 measured activation energies of hydrides' and HCl's sticking on Si(001) and Ge(001), with zero-point terms added and the lowest of our mechanisms for each, r²SCAN+rVV10 was off by 0.33 eV on average (98% of their mean size), and too low in each. On the same structures the error was 0.26 eV (77%) in HSE06-D3(BJ), 0.21 eV (62%) in rev-vdW-DF2, 0.19 eV (57%) in RPBE. An apparent activation energy of sticking is only a rough measure of the saddle's energy from the gas.", "In 94 random steps of this kind, a second search with two to four times the tries found a path more than 0.1 eV lower, or one with no barrier, in 6, where barriers averaged 1.0 eV. Six slower ones hadn't ended, and neither search can find a mechanism that wasn't among its routes.", "On our structures, mostly of non-metals, VASP's single points repeated 133 of r²SCAN+rVV10's barriers to 0.008 eV on average (1% of their mean size), and 159 reaction energies to 0.012 eV (1%). A finer k-mesh moved such values by under 0.01 eV on average (under 1%), and by 0.17 eV at most.", "Energies are electronic ones, extrapolated to no smearing, with no zero-point, thermal or entropy terms and no spin–orbit coupling. They hold for this slab and coverage, and the slab's size wasn't varied for this case."], "doubts": ["Some of these results are doubtful; see the notes after them."], "reacting_bonds": {"site_and_mechanism": "SiH₃ goes to the Si atom and SiH₃ to the Sn atom", "bonds_to_form": ["Si159–Si11", "Si160–Sn12"], "bonds_to_break": ["Si159–Si160"]}, "outcome": "One saddle was found on the path.", "values": [{"quantity": "barrier", "definition": "The energy of the saddle less that of the path's start.", "eV": {"r²SCAN+rVV10": 0.44, "CCSD(T) on a cluster": 0.48, "HSE06-D3(BJ)": 0.37, "rev-vdW-DF2": 0.42, "RPBE": 0.61, "ωB97M-V on a cluster": 0.42}, "agreement": "The slab's 3 methods with dispersion span 0.07 eV, or 16% of r²SCAN+rVV10's value.", "zero_point_term_to_add_eV": {"r²SCAN+rVV10": 0.01}}, {"quantity": "saddle's energy from the gas", "definition": "The energy of the saddle less that of the reactants apart. It's negative where the saddle lies below the gas's level.", "eV": {"r²SCAN+rVV10": -0.1, "CCSD(T) on a cluster": -0.08, "HSE06-D3(BJ)": -0.32, "rev-vdW-DF2": -0.08, "RPBE": 0.77, "ωB97M-V on a cluster": -0.21}, "agreement": "The slab's 3 methods with dispersion agree on the sign, and span 0.24 eV. RPBE, without dispersion, has the opposite sign to r²SCAN+rVV10.", "zero_point_term_to_add_eV": {"r²SCAN+rVV10": 0.04}}, {"quantity": "reverse barrier, with further reactions", "definition": "The energy of the saddle less that of the path's end. It isn't that of the equation as written, since other bonds have changed too (in the path's end, Si11–Si160 formed).", "eV": {"r²SCAN+rVV10": 0.42, "CCSD(T) on a cluster": 0.51, "HSE06-D3(BJ)": 0.46, "rev-vdW-DF2": 0.35, "RPBE": 0.31, "ωB97M-V on a cluster": 0.47}, "agreement": "The slab's 3 methods with dispersion span 0.11 eV, or 26% of r²SCAN+rVV10's value.", "zero_point_term_to_add_eV": {"r²SCAN+rVV10": -0.02}}, {"quantity": "largest rise", "definition": "Each method's own largest rise from one state to a later one, between the reactants and the products, among the states that it calculated. In r²SCAN+rVV10 it's from the path's start to the saddle.", "eV": {"r²SCAN+rVV10": 0.44, "CCSD(T) on a cluster": 0.48, "HSE06-D3(BJ)": 0.37, "rev-vdW-DF2": 0.42, "RPBE": 0.77, "ωB97M-V on a cluster": 0.42}, "agreement": "The slab's 3 methods with dispersion span 0.07 eV, or 16% of r²SCAN+rVV10's value.", "zero_point_term_to_add_eV": {"r²SCAN+rVV10": 0.01}}, {"quantity": "adsorption energy", "definition": "The energy of the path's start less that of the reactants apart. It's negative where the gas binds, before it reacts. Only places near the reacting sites were searched.", "eV": {"r²SCAN+rVV10": -0.54, "CCSD(T) on a cluster": -0.56, "HSE06-D3(BJ)": -0.69, "rev-vdW-DF2": -0.5, "RPBE": 0.16, "ωB97M-V on a cluster": -0.63}, "agreement": "The slab's 3 methods with dispersion agree on the sign, and span 0.19 eV, or 35% of r²SCAN+rVV10's value. RPBE, without dispersion, has the opposite sign to r²SCAN+rVV10.", "zero_point_term_to_add_eV": {"r²SCAN+rVV10": 0.03}}, {"quantity": "reaction energy, with further reactions", "definition": "The energy of the path's end less that of the reactants apart. It's negative where the step releases energy. The product is the minimum in which this path ends, and may not be the lowest. It isn't that of the equation as written, since other bonds have changed too (in the path's end, Si11–Si160 formed).", "eV": {"r²SCAN+rVV10": -0.52, "CCSD(T) on a cluster": -0.59, "HSE06-D3(BJ)": -0.78, "rev-vdW-DF2": -0.44, "RPBE": 0.47, "ωB97M-V on a cluster": -0.67}, "agreement": "The slab's 3 methods with dispersion agree on the sign, and span 0.34 eV, or 65% of r²SCAN+rVV10's value. RPBE, without dispersion, has the opposite sign to r²SCAN+rVV10.", "zero_point_term_to_add_eV": {"r²SCAN+rVV10": 0.06}}, {"quantity": "reaction energy to the lowest product found", "definition": "The same equation's energy, to the lowest product of a separate search over sites and conformers, which a learned potential proposed and DFT relaxed. No path to that product was calculated. This case's series take this value. Its route or site, before it relaxed: SiH₃ goes to the Sn atom and SiH₃ to the Si atom. In it Si11 is bonded to Si160, Si27, Si23 and Sn12; Sn12 is bonded to Si24, Si28, Si159 and Si11; Si159 is bonded to H166, H165, H164 and Sn12; Si160 is bonded to H163, H161, H162 and Si11.", "eV": {"r²SCAN+rVV10": -2.14, "HSE06-D3(BJ)": -2.33, "rev-vdW-DF2": -1.88, "RPBE": -1.33}, "agreement": "The slab's 3 methods with dispersion agree on the sign, and span 0.45 eV, or 21% of r²SCAN+rVV10's value. RPBE, without dispersion, has the same sign as r²SCAN+rVV10."}], "rate_constants": {"about": "log₁₀ of rates in s⁻¹ over one saddle at one site, by harmonic transition-state theory. Each takes its method's energies, and r²SCAN+rVV10's quantum vibrations of the atoms that the zero-point terms cover, with those under 50 cm⁻¹ raised to that. The spread is that of the methods with dispersion. It isn't the whole error, since tunnelling, other paths, anharmonic motion and the other atoms' entropy are left out. None is given where a barrier is too low for the theory, or from a molecule that the method binds by under 3kT. They haven't been checked against measurements, and aren't rates of growth or etching.", "tables": [{"of": "From the gas over the saddle. It's for a free site and an ideal gas at 1 Torr, and holds while adsorbed molecules mostly desorb again. None is given where they would mostly fill the site.", "rates": [{"celsius": 400, "log10_per_second": {"r²SCAN+rVV10": 1.6, "CCSD(T) on a cluster": 1.5, "HSE06-D3(BJ)": 3.2, "rev-vdW-DF2": 1.5, "RPBE": -4.9, "ωB97M-V on a cluster": 2.4}, "spread_in_decades": 1.7}, {"celsius": 600, "log10_per_second": {"r²SCAN+rVV10": 1.7, "CCSD(T) on a cluster": 1.5, "HSE06-D3(BJ)": 2.9, "rev-vdW-DF2": 1.6, "RPBE": -3.4, "ωB97M-V on a cluster": 2.3}, "spread_in_decades": 1.4}, {"celsius": 800, "log10_per_second": {"r²SCAN+rVV10": 1.7, "CCSD(T) on a cluster": 1.6, "HSE06-D3(BJ)": 2.7, "rev-vdW-DF2": 1.6, "RPBE": -2.4, "ωB97M-V on a cluster": 2.2}, "spread_in_decades": 1.1}, {"celsius": 1000, "log10_per_second": {"r²SCAN+rVV10": 1.8, "CCSD(T) on a cluster": 1.7, "HSE06-D3(BJ)": 2.7, "rev-vdW-DF2": 1.7, "RPBE": -1.7, "ωB97M-V on a cluster": 2.2}, "spread_in_decades": 1.0}]}, {"of": "From the path's start over the saddle. The molecule can desorb instead, so this doesn't rank gases by how readily they react.", "rates": [{"celsius": 400, "log10_per_second": {"r²SCAN+rVV10": 8.7, "CCSD(T) on a cluster": 8.4, "HSE06-D3(BJ)": 9.2, "rev-vdW-DF2": 8.8, "RPBE": null, "ωB97M-V on a cluster": 8.8}, "spread_in_decades": 0.8}, {"celsius": 600, "log10_per_second": {"r²SCAN+rVV10": 9.5, "CCSD(T) on a cluster": 9.2, "HSE06-D3(BJ)": 9.9, "rev-vdW-DF2": 9.6, "RPBE": null, "ωB97M-V on a cluster": 9.5}, "spread_in_decades": 0.7}, {"celsius": 800, "log10_per_second": {"r²SCAN+rVV10": 9.9, "CCSD(T) on a cluster": 9.7, "HSE06-D3(BJ)": 10.3, "rev-vdW-DF2": 10.0, "RPBE": null, "ωB97M-V on a cluster": 10.0}, "spread_in_decades": 0.6}, {"celsius": 1000, "log10_per_second": {"r²SCAN+rVV10": 10.3, "CCSD(T) on a cluster": 10.1, "HSE06-D3(BJ)": 10.6, "rev-vdW-DF2": 10.4, "RPBE": null, "ωB97M-V on a cluster": 10.3}, "spread_in_decades": 0.5}]}]}, "notes": ["HSE06-D3(BJ)'s values, and those on a cluster that build on them, are less sure, since the program warned of the path's start and the saddle (dispersion reference change)."], "states": {"about": "All of these are r²SCAN+rVV10's, unless a key names another method. An atom's number is its place in the cell, and a bonded neighbour is any atom within about 1.3 times the sum of the covalent radii, which at a saddle can be a mere contact. Energies count from the surface before the step, with any arriving gas far away. An imaginary wavenumber is from DFT's curvature along a direction that the optimiser's model gave, so its size is a lower limit. Stiff vibrations are the harmonic ones above 1300 cm⁻¹, of the atoms around the reacting bonds alone. Bader's charges are left out where their basins were doubtful, and on a slab with covalent bonds between like atoms, where their signs can mislead. Löwdin's are on another scale, and are too positive by the electrons that their orbitals miss, as their mean shows. A slab's gap and edges are those of the whole thin slab at its k-points, surface states and underside included, so they aren't the material's own. Those points omit Γ, so they can overstate even the slab's gap, and serve only to compare states. Where a molecule has no bound empty level, its LUMO is a state of its box. The dipole is the whole cell's, and is positive where its positive end is on top.", "in_order": [{"state": "the surface before the step", "is": "a minimum", "bonded_neighbours_Å": {"Si11": "Si23 2.32, Si27 2.32, Sn12 2.64", "Sn12": "Si11 2.64, Si24 2.66, Si28 2.66"}, "loewdin_charges_e": {"Si11": 0.2, "Sn12": 0.0, "mean of all atoms": 0.04}, "gap_eV": {"r²SCAN+rVV10": 1.15, "HSE06-D3(BJ)": 1.57}, "band_edges_from_the_vacuum_eV": {"r²SCAN+rVV10": {"highest_filled": -5.27, "lowest_empty": -4.11}, "HSE06-D3(BJ)": {"highest_filled": -5.46, "lowest_empty": -3.9}}, "dipole_e_Å": 0.16}, {"state": "the arriving gas", "is": "a molecule of Si₂H₆", "lengths_Å": {"Si159–Si160": 2.34}, "stiff_vibrations_per_cm": [2209, 2214, 2215, 2216, 2224, 2225], "bonded_neighbours_Å": {"Si159": "H164 1.48, H165 1.48, H166 1.48, Si160 2.34", "Si160": "H163 1.48, H162 1.48, H161 1.48, Si159 2.34"}, "loewdin_charges_e": {"Si159": 0.4, "Si160": 0.4, "mean of all atoms": 0.05}, "homo_lumo_gap_eV": {"r²SCAN+rVV10": 7.19, "HSE06-D3(BJ)": 7.45}}, {"state": "the path's start", "is": "a minimum", "energy_eV": -0.54, "lengths_Å": {"Si159–Si11": 3.08, "Si160–Sn12": 4.18, "Si159–Si160": 2.34}, "stiff_vibrations_per_cm": [1823, 2207, 2213, 2231, 2240, 2254], "bonded_neighbours_Å": {"Si11": "H166 1.79, Si27 2.34, Si23 2.34, Sn12 2.69", "Sn12": "Si28 2.66, Si24 2.66, Si11 2.69", "Si159": "H164 1.48, H165 1.49, H166 1.56, Si160 2.34", "Si160": "H163 1.48, H161 1.48, H162 1.49, Si159 2.34"}, "loewdin_charges_e": {"Si11": 0.18, "Sn12": -0.05, "Si159": 0.48, "Si160": 0.41, "mean of all atoms": 0.04}, "gap_eV": {"r²SCAN+rVV10": 1.59, "HSE06-D3(BJ)": 2.03}, "dipole_e_Å": 0.55, "other_bonds_since_the_reactants": "Si11–H166 formed"}, {"state": "the saddle", "is": "a saddle", "energy_eV": -0.1, "lengths_Å": {"Si159–Si11": 2.92, "Si160–Sn12": 3.56, "Si159–Si160": 2.42}, "angles_deg": {"Si160–Si159–Si11": 64, "Si159–Si160–Sn12": 116}, "imaginary_wavenumber_per_cm": 113, "stiff_vibrations_per_cm": [2112, 2205, 2230, 2240, 2246, 2268], "bonded_neighbours_Å": {"Si11": "Si23 2.36, Si27 2.36, Si160 2.85, Si159 2.92, Sn12 2.74", "Sn12": "Si28 2.65, Si24 2.65, Si11 2.74", "Si159": "H166 1.48, H164 1.48, H165 1.48, Si160 2.42, Si11 2.92", "Si160": "H161 1.48, H163 1.48, H162 1.50, Si159 2.42, Si11 2.85"}, "loewdin_charges_e": {"Si11": 0.14, "Sn12": -0.01, "Si159": 0.42, "Si160": 0.43, "mean of all atoms": 0.04}, "gap_eV": {"r²SCAN+rVV10": 1.24, "HSE06-D3(BJ)": 1.66}, "dipole_e_Å": 0.38}, {"state": "the path's end", "is": "a minimum", "energy_eV": -0.52, "lengths_Å": {"Si159–Si11": 2.34, "Si160–Sn12": 3.09, "Si159–Si160": 3.1}, "stiff_vibrations_per_cm": [2133, 2196, 2210, 2219, 2221, 2234], "bonded_neighbours_Å": {"Si11": "Si159 2.34, Si23 2.37, Si27 2.38, Si160 2.45, Sn12 3.15", "Sn12": "Si28 2.62, Si24 2.62, Si160 3.09, Si11 3.15", "Si159": "H166 1.48, H164 1.48, H165 1.48, Si11 2.34", "Si160": "H161 1.48, H163 1.48, H162 1.50, Si11 2.45, Sn12 3.09"}, "loewdin_charges_e": {"Si11": -0.07, "Sn12": 0.14, "Si159": 0.47, "Si160": 0.46, "mean of all atoms": 0.04}, "gap_eV": {"r²SCAN+rVV10": 1.47, "HSE06-D3(BJ)": 1.9}, "dipole_e_Å": 0.31, "other_bonds_since_the_reactants": "Si11–Si160 formed"}]}, "structures": {"about": "Positions in Å of the reacting groups and the atoms that hold them, with the vacuum along +z. The slab is periodic in its plane, so two bonded atoms may be printed a cell apart. The minima and saddles are r²SCAN+rVV10's.", "the path's start": "Si11 8.56 7.70 14.78; Sn12 11.11 7.70 15.66; Si23 7.78 5.74 13.75; Si24 11.44 5.79 13.83; Si27 7.78 9.64 13.73; Si28 11.44 9.59 13.82; Si159 6.87 6.96 17.24; Si160 8.58 6.00 18.52; H161 9.21 7.08 19.31; H162 7.91 5.04 19.44; H163 9.58 5.32 17.68; H164 6.01 6.04 16.47; H165 6.04 7.92 18.02; H166 7.49 7.94 16.20", "the saddle": "Si11 8.59 7.68 14.86; Sn12 11.23 7.70 15.61; Si23 7.80 5.75 13.77; Si24 11.45 5.77 13.80; Si27 7.81 9.62 13.77; Si28 11.45 9.61 13.79; Si159 6.22 7.54 16.55; Si160 8.35 7.38 17.68; H161 9.10 8.63 17.92; H162 7.48 7.14 18.89; H163 9.17 6.16 17.52; H164 5.71 6.19 16.90; H165 5.69 8.61 17.44; H166 5.87 7.87 15.16", "the path's end": "Si11 8.29 7.67 15.11; Sn12 11.42 7.70 15.50; Si23 7.84 5.74 13.80; Si24 11.44 5.74 13.76; Si27 7.85 9.62 13.81; Si28 11.45 9.64 13.75; Si159 6.20 7.68 16.15; Si160 9.02 7.57 17.44; H161 9.66 8.82 17.90; H162 7.75 7.46 18.22; H163 9.79 6.35 17.78; H164 5.90 6.41 16.87; H165 5.97 8.86 17.02; H166 5.34 7.78 14.95"}, "notes_on_the_results": {"doubts": ["At the path's end both halves lie nearest to Si11, for the atoms' sizes. So one hasn't wholly moved to its own site, and the way on to there wasn't calculated.", "By the path's end, Si11–Si160 formed too. The equation doesn't show that, and the energies include it."]}, "run_times": ["relaxations with the learned potential PET-MAD and D3(BJ) (158 atoms): 67 s on 8 vCPUs (Intel Xeon).", "r²SCAN+rVV10 relaxation in our DFT code, with the learned potential PET-MAD choosing the steps, 7 runs (158 to 166 atoms): 66 to 161 s each on 16 vCPUs (AMD EPYC, Intel Xeon).", "r²SCAN+rVV10 single point in our DFT code, with a search for lower electronic states, 10 runs (158 to 166 atoms): 106 to 202 s each on 16 vCPUs (AMD EPYC, Intel Xeon).", "search for the step's paths with the learned potential PET-MAD and D3(BJ) (166 atoms): 3,672 s on 16 vCPUs (Intel Xeon).", "r²SCAN+rVV10 relaxation of a molecule in our DFT code, with the learned potential PET-MAD choosing the steps (8 atoms): 16 s on 8 vCPUs (AMD EPYC).", "r²SCAN+rVV10 single point of a molecule in our DFT code, with a search for lower electronic states (8 atoms): 25 s on 8 vCPUs (AMD EPYC).", "r²SCAN+rVV10 search for saddles and their ends in our DFT code, with the learned potential PET-MAD choosing the steps (166 atoms): 5,302 s on 16 vCPUs (Intel Xeon).", "rev-vdW-DF2 single point of a molecule in our DFT code, with a search for lower electronic states (8 atoms): 11 s on 8 vCPUs (AMD EPYC).", "RPBE single point of a molecule in our DFT code, with a search for lower electronic states (8 atoms): 6 s on 8 vCPUs (AMD EPYC).", "HSE06-D3(BJ) single point of a molecule in our DFT code, with a search for lower electronic states (8 atoms): 13 s on 8 vCPUs (AMD EPYC).", "rev-vdW-DF2 single point in our DFT code, with a search for lower electronic states, 2 runs (158 to 166 atoms): 85 to 103 s each on 16 vCPUs (AMD EPYC).", "RPBE single point in our DFT code, with a search for lower electronic states, 2 runs (158 to 166 atoms): 87 s each on 16 vCPUs (AMD EPYC, Intel Xeon).", "HSE06-D3(BJ) single point in our DFT code, with a search for lower electronic states (158 atoms): 27 s on one H200.", "rev-vdW-DF2 single points on 3 structures in our DFT code, with a search for lower electronic states (166 atoms): 269 s on 16 vCPUs (AMD EPYC).", "RPBE single points on 3 structures in our DFT code, with a search for lower electronic states (166 atoms): 252 s on 16 vCPUs (Intel Xeon).", "HSE06-D3(BJ) single points on 3 structures in our DFT code, with a search for lower electronic states (166 atoms): 70 s on one H200.", "r²SCAN+rVV10 force constants by finite differences in our DFT code, 4 runs (158 to 166 atoms): 571 to 2,440 s each on 16 vCPUs (AMD EPYC, Intel Xeon).", "r²SCAN+rVV10 force constants by finite differences in our DFT code (8 atoms): 80 s on 8 vCPUs (AMD EPYC).", "search for the lowest product with the learned potential PET-MAD and D3(BJ) (166 atoms): 362 s on 16 vCPUs (AMD EPYC).", "HSE06-D3(BJ) single point in our DFT code, with a search for lower electronic states (166 atoms): 658 s on 16 vCPUs (AMD EPYC).", "a run of our DFT code that needed more memory (166 atoms): 900 s on 16 vCPUs (AMD EPYC).", "ωB97M-V single point in our DFT code, with a search for lower electronic states (166 atoms): 1,194 s on 32 vCPUs (AMD EPYC).", "single points of a molecule or a capped cluster in HSE06-D3(BJ), ωB97M-V, r²SCAN+rVV10, in a triple-zeta basis, in our DFT code, 5 runs (8 to 29 atoms): 5 to 80 s each on 8 vCPUs (AMD EPYC).", "CCSD(T) of a molecule or a capped cluster in a triple-zeta basis, with MP2 in a quadruple-zeta one, in our DFT code, 4 runs (21 to 29 atoms): 102 to 287 s each on 32 vCPUs (AMD EPYC, Intel Xeon).", "CCSD(T) of a molecule or a capped cluster in a triple-zeta basis, with MP2 in a quadruple-zeta one, in our DFT code (8 atoms): 6 s on 8 vCPUs (AMD EPYC)."]}